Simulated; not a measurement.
{"material": "amorphous Ti₀.₇Hf₀.₃O₁.₇₁N₀.₁₉ on 4H-SiC", "family": "amorphous insulators on GaN and silicon carbide", "design": {"channel": "4H-SiC", "host": "Ti", "guest": "Hf", "share": 0.3, "nitrogen": 0.1}, "what": "one periodic stack of amorphous Ti₀.₇Hf₀.₃O₁.₇₁N₀.₁₉ and 4H-SiC(0001), with two interfaces", "formula": "Hf10Ti23C120H24N8O66Si120", "method": "Quenched from the melt with the learned potential PET-MAD, and partly relaxed in r²SCAN with the channel's inner planes held. The barriers use this stack's line-up, HSE06 edges for the channel, and dielectric-dependent PBE0 edges for the vibrating glass. The channel is two mirrored halves, whose backs are capped with hydrogen and face each other across a gap.", "check_against_measurements": {"summary": "Barriers for holes were compared with 18 photoemission values from three groups, mostly of simple oxides on GaN. A change of insulator within one group's values was 0.63 eV off, against 1.03 eV for predicting no change, but among the metal oxides alone it was hardly better than predicting no change. Barriers for electrons failed the same check (1.6 eV off, no better than no change), and oxynitrides, the interface's own dipole and the other properties are unchecked.", "properties": {"barrier for holes": {"bar": "missed, with an error in a change of 0.63 eV, where 0.5 was allowed and predicting no change gives 1.03", "least_change_taken_as_resolved": "0.65 eV"}}, "failed": {"barrier for electrons": "an error in a change of 1.63 eV, against a bar of 0.50 and 1.60 for predicting no change"}}, "known_limit": "Against 12 measured cases on GaN and SiC, ten of this method's conduction edges were within about 0.8 eV, as often high as low. MgO's was about 3 eV too low, and that of an oxide of Al and Ti 1.5 eV too high. So a change in the barrier for electrons between insulators was no better than predicting none.", "caveats": ["By our own rule, a cell is partly crystallised if its cations' strongest Bragg peak is over half a perfect crystal's. Glassy ones have 0.15 to 0.4 of it, and some lie between.", "The hybrid's gaps of these glasses can miss those of real films by about 2 eV either way. Silica's is 9.9 eV against a measured 8.9 (Afanas'ev and Stesmans, 2000), and MgO's barriers on GaN are 2.3 eV for holes and 0.1 for electrons, against a measured 1.2 and 2.8 (Supardan and colleagues, 2019)."], "quench_ps": 13.8, "partly_crystallised": false, "strongest_bragg_peak_of_the_cations": 0.333, "barriers_ev": {"electrons": -0.153, "holes": 1.257}, "r2scan_gap_at_one_k_point_ev": 1.872, "largest_force_left_ev_angstrom": 0.102, "structure_from_learned_potential": {"lattice_angstrom": [[9.228, 5.328, 0.0], [-9.228, 5.328, 0.0], [0.0, 0.0, 42.971]], "sites_fractional": [["Si", 0.9989, 0.5016, 0.6379], ["Si", 0.1633, 0.8319, 0.6374], ["Si", 0.0021, 0.0073, 0.6389], ["Si", 0.1665, 0.3371, 0.6386], ["Si", 0.3342, 0.6686, 0.6382], ["Si", 0.3351, 0.1688, 0.6377], ["Si", 0.5024, 0.4994, 0.6386], ["Si", 0.6646, 0.8306, 0.6383], ["Si", 0.5011, 0.0014, 0.6379], ["Si", 0.6682, 0.3378, 0.6365], ["Si", 0.8341, 0.6701, 0.6385], ["Si", 0.8314, 0.1723, 0.6357], ["C", 0.1667, 0.6664, 0.6231], ["C", 0.3327, 0.0003, 0.6239], ["C", 0.1683, 0.1706, 0.6237], ["C", 0.3354, 0.5015, 0.6241], ["C", 0.5005, 0.8339, 0.6233], ["C", 0.5002, 0.334, 0.6227], ["C", 0.667, 0.6667, 0.6234], ["C", 0.8321, 0.0016, 0.6243], ["C", 0.6647, 0.1694, 0.6223], ["C", 0.8352, 0.5044, 0.623], ["C", 0.9987, 0.8382, 0.6235], ["C", 0.0011, 0.3366, 0.6226], ["Si", 0.1666, 0.6663, 0.5793], ["Si", 0.3332, 0.0, 0.5795], ["Si", 0.1668, 0.1673, 0.5795], ["Si", 0.3337, 0.5002, 0.5797], ["Si", 0.4999, 0.8331, 0.5793], ["Si", 0.4998, 0.3335, 0.579], ["Si", 0.6666, 0.6665, 0.5794], ["Si", 0.8331, 0.9998, 0.5796], ["Si", 0.666, 0.1671, 0.5787], ["Si", 0.8339, 0.5011, 0.5791], ["Si", 0.9994, 0.8344, 0.5795], ["Si", 0.0006, 0.3343, 0.579], ["C", 0.1667, 0.5, 0.5646], ["C", 0.3333, 0.8333, 0.5646], ["C", 0.1667, 1.0, 0.5646], ["C", 0.3333, 0.3333, 0.5646], ["C", 0.5, 0.6667, 0.5646], ["C", 0.5, 0.1667, 0.5646], ["C", 0.6667, 0.5, 0.5646], ["C", 0.8333, 0.8333, 0.5646], ["C", 0.6667, 1.0, 0.5646], ["C", 0.8333, 0.3333, 0.5646], ["C", 0.0, 0.6667, 0.5646], ["C", 0.0, 0.1667, 0.5646], ["Si", 0.1667, 0.5, 0.5205], ["Si", 0.3333, 0.8333, 0.5205], ["Si", 0.1667, 1.0, 0.5205], ["Si", 0.3333, 0.3333, 0.5205], ["Si", 0.5, 0.6667, 0.5205], ["Si", 0.5, 0.1667, 0.5205], ["Si", 0.6667, 0.5, 0.5205], ["Si", 0.8333, 0.8333, 0.5205], ["Si", 0.6667, 1.0, 0.5205], ["Si", 0.8333, 0.3333, 0.5205], ["Si", 0.0, 0.6667, 0.5205], ["Si", 0.0, 0.1667, 0.5205], ["C", 0.1667, 0.6667, 0.5059], ["C", 0.3333, 0.0, 0.5059], ["C", 0.1667, 0.1667, 0.5059], ["C", 0.3333, 0.5, 0.5059], ["C", 0.5, 0.8333, 0.5059], ["C", 0.5, 0.3333, 0.5059], ["C", 0.6667, 0.6667, 0.5059], ["C", 0.8333, 0.0, 0.5059], ["C", 0.6667, 0.1667, 0.5059], ["C", 0.8333, 0.5, 0.5059], ["C", 0.0, 0.8333, 0.5059], ["C", 0.0, 0.3333, 0.5059], ["Si", 0.1667, 0.6667, 0.4619], ["Si", 0.3333, 0.0, 0.4619], ["Si", 0.1667, 0.1667, 0.4619], ["Si", 0.3333, 0.5, 0.4619], ["Si", 0.5, 0.8333, 0.4619], ["Si", 0.5, 0.3333, 0.4619], ["Si", 0.6667, 0.6667, 0.4619], ["Si", 0.8333, 0.0, 0.4619], ["Si", 0.6667, 0.1667, 0.4619], ["Si", 0.8333, 0.5, 0.4619], ["Si", 0.0, 0.8333, 0.4619], ["Si", 0.0, 0.3333, 0.4619], ["C", 1.0, 0.5, 0.4474], ["C", 0.1667, 0.8333, 0.4474], ["C", 0.0, 0.0, 0.4474], ["C", 0.1667, 0.3333, 0.4474], ["C", 0.3333, 0.6667, 0.4474], ["C", 0.3333, 0.1667, 0.4474], ["C", 0.5, 0.5, 0.4474], ["C", 0.6667, 0.8333, 0.4474], ["C", 0.5, 1.0, 0.4474], ["C", 0.6667, 0.3333, 0.4474], ["C", 0.8333, 0.6667, 0.4474], ["C", 0.8333, 0.1667, 0.4474], ["Si", 1.0, 0.5, 0.4034], ["Si", 0.1667, 0.8333, 0.4034], ["Si", 0.0, 0.0, 0.4034], ["Si", 0.1667, 0.3333, 0.4034], ["Si", 0.3333, 0.6667, 0.4034], ["Si", 0.3333, 0.1667, 0.4034], ["Si", 0.5, 0.5, 0.4034], ["Si", 0.6667, 0.8333, 0.4034], ["Si", 0.5, 1.0, 0.4034], ["Si", 0.6667, 0.3333, 0.4034], ["Si", 0.8333, 0.6667, 0.4034], ["Si", 0.8333, 0.1667, 0.4034], ["C", 0.1667, 0.6667, 0.3887], ["C", 0.3333, 0.0, 0.3887], ["C", 0.1667, 0.1667, 0.3887], ["C", 0.3333, 0.5, 0.3887], ["C", 0.5, 0.8333, 0.3887], ["C", 0.5, 0.3333, 0.3887], ["C", 0.6667, 0.6667, 0.3887], ["C", 0.8333, 0.0, 0.3887], ["C", 0.6667, 0.1667, 0.3887], ["C", 0.8333, 0.5, 0.3887], ["C", 0.0, 0.8333, 0.3887], ["C", 0.0, 0.3333, 0.3887], ["H", 0.1667, 0.6667, 0.3638], ["H", 0.3333, 0.0, 0.3638], ["H", 0.1667, 0.1667, 0.3638], ["H", 0.3333, 0.5, 0.3638], ["H", 0.5, 0.8333, 0.3638], ["H", 0.5, 0.3333, 0.3638], ["H", 0.6667, 0.6667, 0.3638], ["H", 0.8333, 0.0, 0.3638], ["H", 0.6667, 0.1667, 0.3638], ["H", 0.8333, 0.5, 0.3638], ["H", 0.0, 0.8333, 0.3638], ["H", 0.0, 0.3333, 0.3638], ["Si", 0.9992, 0.5, 0.0005], ["Si", 0.1677, 0.8372, 0.0004], ["Si", 0.9992, 0.0033, 0.9994], ["Si", 0.1664, 0.3364, 0.0008], ["Si", 0.3348, 0.6698, 0.9987], ["Si", 0.3331, 0.1682, 0.9996], ["Si", 0.4994, 0.5047, 0.9993], ["Si", 0.6676, 0.8342, 0.9992], ["Si", 0.4998, 0.0034, 0.999], ["Si", 0.6637, 0.3336, 0.9982], ["Si", 0.8333, 0.6712, 0.9997], ["Si", 0.8353, 0.1695, 0.9999], ["C", 0.1677, 0.6695, 0.0139], ["C", 0.3336, 0.0021, 0.0147], ["C", 0.1663, 0.1678, 0.0141], ["C", 0.3329, 0.5034, 0.0143], ["C", 0.5013, 0.8364, 0.0134], ["C", 0.4987, 0.3358, 0.0136], ["C", 0.6672, 0.6688, 0.0145], ["C", 0.833, 0.001, 0.0142], ["C", 0.6669, 0.1687, 0.0135], ["C", 0.8311, 0.5016, 0.0135], ["C", 0.0008, 0.8372, 0.0142], ["C", 0.9997, 0.3352, 0.0154], ["Si", 0.1672, 0.6672, 0.0583], ["Si", 0.3335, 0.0004, 0.0586], ["Si", 0.1666, 0.1666, 0.0585], ["Si", 0.3333, 0.5009, 0.0584], ["Si", 0.5003, 0.834, 0.058], ["Si", 0.4998, 0.3338, 0.058], ["Si", 0.6668, 0.6669, 0.0585], ["Si", 0.8332, 0.9999, 0.0584], ["Si", 0.6666, 0.167, 0.0581], ["Si", 0.8323, 0.5, 0.0581], ["Si", 0.0001, 0.8342, 0.0585], ["Si", 0.9998, 0.3336, 0.0589], ["C", 0.1667, 0.5, 0.0731], ["C", 0.3333, 0.8333, 0.0731], ["C", 0.1667, 1.0, 0.0731], ["C", 0.3333, 0.3333, 0.0731], ["C", 0.5, 0.6667, 0.0731], ["C", 0.5, 0.1667, 0.0731], ["C", 0.6667, 0.5, 0.0731], ["C", 0.8333, 0.8333, 0.0731], ["C", 0.6667, 1.0, 0.0731], ["C", 0.8333, 0.3333, 0.0731], ["C", 0.0, 0.6667, 0.0731], ["C", 0.0, 0.1667, 0.0731], ["Si", 0.1667, 0.5, 0.1172], ["Si", 0.3333, 0.8333, 0.1172], ["Si", 0.1667, 1.0, 0.1172], ["Si", 0.3333, 0.3333, 0.1172], ["Si", 0.5, 0.6667, 0.1172], ["Si", 0.5, 0.1667, 0.1172], ["Si", 0.6667, 0.5, 0.1172], ["Si", 0.8333, 0.8333, 0.1172], ["Si", 0.6667, 1.0, 0.1172], ["Si", 0.8333, 0.3333, 0.1172], ["Si", 0.0, 0.6667, 0.1172], ["Si", 0.0, 0.1667, 0.1172], ["C", 0.1667, 0.6667, 0.1319], ["C", 0.3333, 0.0, 0.1319], ["C", 0.1667, 0.1667, 0.1319], ["C", 0.3333, 0.5, 0.1319], ["C", 0.5, 0.8333, 0.1319], ["C", 0.5, 0.3333, 0.1319], ["C", 0.6667, 0.6667, 0.1319], ["C", 0.8333, 0.0, 0.1319], ["C", 0.6667, 0.1667, 0.1319], ["C", 0.8333, 0.5, 0.1319], ["C", 0.0, 0.8333, 0.1319], ["C", 0.0, 0.3333, 0.1319], ["Si", 0.1667, 0.6667, 0.1758], ["Si", 0.3333, 0.0, 0.1758], ["Si", 0.1667, 0.1667, 0.1758], ["Si", 0.3333, 0.5, 0.1758], ["Si", 0.5, 0.8333, 0.1758], ["Si", 0.5, 0.3333, 0.1758], ["Si", 0.6667, 0.6667, 0.1758], ["Si", 0.8333, 0.0, 0.1758], ["Si", 0.6667, 0.1667, 0.1758], ["Si", 0.8333, 0.5, 0.1758], ["Si", 0.0, 0.8333, 0.1758], ["Si", 0.0, 0.3333, 0.1758], ["C", 1.0, 0.5, 0.1903], ["C", 0.1667, 0.8333, 0.1903], ["C", 0.0, 0.0, 0.1903], ["C", 0.1667, 0.3333, 0.1903], ["C", 0.3333, 0.6667, 0.1903], ["C", 0.3333, 0.1667, 0.1903], ["C", 0.5, 0.5, 0.1903], ["C", 0.6667, 0.8333, 0.1903], ["C", 0.5, 1.0, 0.1903], ["C", 0.6667, 0.3333, 0.1903], ["C", 0.8333, 0.6667, 0.1903], ["C", 0.8333, 0.1667, 0.1903], ["Si", 1.0, 0.5, 0.2344], ["Si", 0.1667, 0.8333, 0.2344], ["Si", 0.0, 0.0, 0.2344], ["Si", 0.1667, 0.3333, 0.2344], ["Si", 0.3333, 0.6667, 0.2344], ["Si", 0.3333, 0.1667, 0.2344], ["Si", 0.5, 0.5, 0.2344], ["Si", 0.6667, 0.8333, 0.2344], ["Si", 0.5, 1.0, 0.2344], ["Si", 0.6667, 0.3333, 0.2344], ["Si", 0.8333, 0.6667, 0.2344], ["Si", 0.8333, 0.1667, 0.2344], ["C", 0.1667, 0.6667, 0.2491], ["C", 0.3333, 0.0, 0.2491], ["C", 0.1667, 0.1667, 0.2491], ["C", 0.3333, 0.5, 0.2491], ["C", 0.5, 0.8333, 0.2491], ["C", 0.5, 0.3333, 0.2491], ["C", 0.6667, 0.6667, 0.2491], ["C", 0.8333, 0.0, 0.2491], ["C", 0.6667, 0.1667, 0.2491], ["C", 0.8333, 0.5, 0.2491], ["C", 0.0, 0.8333, 0.2491], ["C", 0.0, 0.3333, 0.2491], ["H", 0.1667, 0.6667, 0.274], ["H", 0.3333, 0.0, 0.274], ["H", 0.1667, 0.1667, 0.274], ["H", 0.3333, 0.5, 0.274], ["H", 0.5, 0.8333, 0.274], ["H", 0.5, 0.3333, 0.274], ["H", 0.6667, 0.6667, 0.274], ["H", 0.8333, 0.0, 0.274], ["H", 0.6667, 0.1667, 0.274], ["H", 0.8333, 0.5, 0.274], ["H", 0.0, 0.8333, 0.274], ["H", 0.0, 0.3333, 0.274], ["O", 0.5872, 0.5636, 0.8457], ["Ti", 0.9391, 0.1977, 0.8711], ["Hf", 0.8381, 0.9303, 0.7639], ["Ti", 0.4097, 0.7141, 0.7664], ["O", 0.7538, 0.772, 0.7978], ["Ti", 0.3237, 0.3297, 0.8908], ["O", 0.1561, 0.3299, 0.9629], ["O", 0.8743, 0.6466, 0.8459], ["O", 0.0517, 0.1317, 0.735], ["O", 0.8475, 0.5624, 0.7897], ["O", 0.4121, 0.8473, 0.7401], ["O", 0.2905, 0.5021, 0.7409], ["O", 0.2432, 0.6542, 0.7928], ["O", 0.3424, 0.1791, 0.6762], ["Ti", 0.9367, 0.7695, 0.8084], ["O", 0.8325, 0.0254, 0.9042], ["O", 0.6566, 0.8147, 0.6768], ["O", 0.3472, 0.2668, 0.7298], ["O", 0.9756, 0.3252, 0.7241], ["Ti", 0.6967, 0.4095, 0.7673], ["O", 0.1599, 0.9482, 0.7247], ["O", 0.8488, 0.691, 0.9611], ["O", 0.3414, 0.1298, 0.8407], ["O", 0.0121, 0.1016, 0.8526], ["Hf", 0.9884, 0.6455, 0.9358], ["O", 0.7217, 0.2738, 0.7871], ["Ti", 0.5179, 0.3423, 0.7049], ["Ti", 0.3558, 0.7948, 0.8307], ["O", 0.0136, 0.316, 0.9059], ["O", 0.7702, 0.142, 0.8499], ["O", 0.9977, 0.5031, 0.9626], ["O", 0.3311, 0.1559, 0.9611], ["Hf", 0.2185, 0.4619, 0.8209], ["O", 0.6488, 0.3201, 0.8496], ["O", 0.8348, 0.6745, 0.6769], ["O", 0.8289, 0.1884, 0.6734], ["Ti", 0.0098, 0.2086, 0.9375], ["Ti", 0.9209, 0.1363, 0.7038], ["O", 0.6743, 0.8262, 0.9608], ["N", 0.8581, 0.7942, 0.731], ["O", 0.5177, 0.4923, 0.6767], ["Ti", 0.3861, 0.4018, 0.7672], ["O", 0.6027, 0.5012, 0.7317], ["Hf", 0.8248, 0.854, 0.9277], ["Hf", 0.6862, 0.4961, 0.8739], ["O", 0.0231, 0.4166, 0.7864], ["N", 0.3298, 0.0188, 0.9094], ["Ti", 0.8463, 0.2526, 0.8123], ["O", 0.3642, 0.5015, 0.9059], ["Ti", 0.0425, 0.7471, 0.8699], ["Ti", 0.0423, 0.269, 0.7651], ["O", 0.4732, 0.9653, 0.8539], ["O", 0.1406, 0.814, 0.6742], ["Ti", 0.4986, 0.6443, 0.9299], ["Ti", 0.6257, 0.9628, 0.8815], ["Hf", 0.564, 0.9015, 0.7088], ["O", 0.0086, 0.8528, 0.91], ["Ti", 0.187, 0.0222, 0.9306], ["N", 0.5059, 0.8174, 0.908], ["Hf", 0.1571, 0.1107, 0.8244], ["O", 0.1662, 0.8385, 0.9611], ["O", 0.3465, 0.6837, 0.9602], ["O", 0.1577, 0.7144, 0.9064], ["O", 0.9919, 0.4975, 0.6766], ["O", 0.0192, 0.3584, 0.8417], ["O", 0.4863, 0.0069, 0.9606], ["O", 0.331, 0.6647, 0.6766], ["O", 0.3756, 0.6456, 0.8441], ["O", 0.5125, 0.9979, 0.6753], ["O", 0.4379, 0.5652, 0.792], ["Hf", 0.0081, 0.7376, 0.7108], ["O", 0.6098, 0.1345, 0.9021], ["O", 0.6731, 0.3498, 0.6747], ["O", 0.8745, 0.5625, 0.8981], ["N", 0.2065, 0.2922, 0.7899], ["O", 0.1334, 0.6512, 0.7312], ["O", 0.0657, 0.8932, 0.8415], ["O", 0.6288, 0.2748, 0.728], ["O", 0.5138, 0.8332, 0.7989], ["O", 0.996, 0.0081, 0.9599], ["O", 0.6616, 0.8533, 0.8536], ["O", 0.5164, 0.3614, 0.7833], ["O", 0.67, 0.669, 0.9088], ["Ti", 0.5149, 0.1859, 0.9308], ["Ti", 0.0347, 0.597, 0.7708], ["N", 0.4949, 0.3125, 0.8971], ["O", 0.8541, 0.1734, 0.9621], ["O", 0.0824, 0.7752, 0.783], ["O", 0.174, 0.7288, 0.8462], ["Ti", 0.1885, 0.1067, 0.7095], ["Hf", 0.18, 0.5149, 0.7054], ["Hf", 0.3484, 0.8402, 0.9292], ["O", 0.1581, 0.344, 0.6768], ["O", 0.0155, 0.9702, 0.79], ["O", 0.6457, 0.3177, 0.9602], ["N", 0.7656, 0.027, 0.7271], ["Ti", 0.587, 0.7089, 0.8257], ["O", 0.0126, 0.0354, 0.6775], ["O", 0.1671, 0.1728, 0.9118], ["O", 0.2684, 0.3383, 0.8506], ["Ti", 0.689, 0.6862, 0.7108], ["Ti", 0.4925, 0.1606, 0.8651], ["Ti", 0.8169, 0.3643, 0.7082], ["N", 0.8724, 0.5163, 0.7335], ["N", 0.8856, 0.1354, 0.7867], ["O", 0.5801, 0.7419, 0.7363], ["O", 0.4977, 0.5239, 0.9619]]}, "structure_after_r2scan": {"lattice_angstrom": [[9.228, 5.328, 0.0], [-9.228, 5.328, 0.0], [0.0, 0.0, 42.971]], "sites_fractional": [["Si", 0.999, 0.4991, 0.6379], ["Si", 0.164, 0.83, 0.6375], ["Si", 0.0026, 0.0041, 0.6386], ["Si", 0.1669, 0.3344, 0.6384], ["Si", 0.3342, 0.6661, 0.6385], ["Si", 0.3353, 0.1661, 0.6375], ["Si", 0.5025, 0.497, 0.6386], ["Si", 0.6646, 0.8275, 0.6383], ["Si", 0.5016, 0.9989, 0.6382], ["Si", 0.6681, 0.3351, 0.6364], ["Si", 0.8344, 0.6672, 0.6384], ["Si", 0.8317, 0.1701, 0.636], ["C", 0.167, 0.6647, 0.6234], ["C", 0.3334, 0.9981, 0.624], ["C", 0.1686, 0.1682, 0.6237], ["C", 0.3357, 0.4997, 0.6243], ["C", 0.5005, 0.8317, 0.6236], ["C", 0.5003, 0.332, 0.6227], ["C", 0.6673, 0.6645, 0.6235], ["C", 0.8322, 0.9993, 0.6246], ["C", 0.6649, 0.167, 0.6225], ["C", 0.8352, 0.5019, 0.6231], ["C", 0.9992, 0.8355, 0.6236], ["C", 0.0011, 0.3342, 0.6227], ["Si", 0.1667, 0.6659, 0.5794], ["Si", 0.3334, 0.9995, 0.5796], ["Si", 0.167, 0.167, 0.5794], ["Si", 0.3339, 0.4999, 0.5798], ["Si", 0.4998, 0.8326, 0.5795], ["Si", 0.4998, 0.333, 0.579], ["Si", 0.6666, 0.6661, 0.5794], ["Si", 0.833, 0.9994, 0.5796], ["Si", 0.6659, 0.1666, 0.5789], ["Si", 0.8339, 0.5006, 0.5791], ["Si", 0.9995, 0.8338, 0.5795], ["Si", 0.0005, 0.334, 0.5791], ["C", 0.1667, 0.5, 0.5646], ["C", 0.3333, 0.8333, 0.5646], ["C", 0.1667, 1.0, 0.5646], ["C", 0.3333, 0.3333, 0.5646], ["C", 0.5, 0.6667, 0.5646], ["C", 0.5, 0.1667, 0.5646], ["C", 0.6667, 0.5, 0.5646], ["C", 0.8333, 0.8333, 0.5646], ["C", 0.6667, 1.0, 0.5646], ["C", 0.8333, 0.3333, 0.5646], ["C", 0.0, 0.6667, 0.5646], ["C", 0.0, 0.1667, 0.5646], ["Si", 0.1667, 0.5, 0.5205], ["Si", 0.3333, 0.8333, 0.5205], ["Si", 0.1667, 1.0, 0.5205], ["Si", 0.3333, 0.3333, 0.5205], ["Si", 0.5, 0.6667, 0.5205], ["Si", 0.5, 0.1667, 0.5205], ["Si", 0.6667, 0.5, 0.5205], ["Si", 0.8333, 0.8333, 0.5205], ["Si", 0.6667, 1.0, 0.5205], ["Si", 0.8333, 0.3333, 0.5205], ["Si", 0.0, 0.6667, 0.5205], ["Si", 0.0, 0.1667, 0.5205], ["C", 0.1667, 0.6667, 0.5059], ["C", 0.3333, 0.0, 0.5059], ["C", 0.1667, 0.1667, 0.5059], ["C", 0.3333, 0.5, 0.5059], ["C", 0.5, 0.8333, 0.5059], ["C", 0.5, 0.3333, 0.5059], ["C", 0.6667, 0.6667, 0.5059], ["C", 0.8333, 0.0, 0.5059], ["C", 0.6667, 0.1667, 0.5059], ["C", 0.8333, 0.5, 0.5059], ["C", 0.0, 0.8333, 0.5059], ["C", 0.0, 0.3333, 0.5059], ["Si", 0.1667, 0.6667, 0.4619], ["Si", 0.3333, 0.0, 0.4619], ["Si", 0.1667, 0.1667, 0.4619], ["Si", 0.3333, 0.5, 0.4619], ["Si", 0.5, 0.8333, 0.4619], ["Si", 0.5, 0.3333, 0.4619], ["Si", 0.6667, 0.6667, 0.4619], ["Si", 0.8333, 0.0, 0.4619], ["Si", 0.6667, 0.1667, 0.4619], ["Si", 0.8333, 0.5, 0.4619], ["Si", 0.0, 0.8333, 0.4619], ["Si", 0.0, 0.3333, 0.4619], ["C", 1.0, 0.5, 0.4474], ["C", 0.1667, 0.8333, 0.4474], ["C", 0.0, 0.0, 0.4474], ["C", 0.1667, 0.3333, 0.4474], ["C", 0.3333, 0.6667, 0.4474], ["C", 0.3333, 0.1667, 0.4474], ["C", 0.5, 0.5, 0.4474], ["C", 0.6667, 0.8333, 0.4474], ["C", 0.5, 1.0, 0.4474], ["C", 0.6667, 0.3333, 0.4474], ["C", 0.8333, 0.6667, 0.4474], ["C", 0.8333, 0.1667, 0.4474], ["Si", 1.0, 0.5, 0.4034], ["Si", 0.1667, 0.8333, 0.4034], ["Si", 0.0, 0.0, 0.4034], ["Si", 0.1667, 0.3333, 0.4034], ["Si", 0.3333, 0.6667, 0.4034], ["Si", 0.3333, 0.1667, 0.4034], ["Si", 0.5, 0.5, 0.4034], ["Si", 0.6667, 0.8333, 0.4034], ["Si", 0.5, 1.0, 0.4034], ["Si", 0.6667, 0.3333, 0.4034], ["Si", 0.8333, 0.6667, 0.4034], ["Si", 0.8333, 0.1667, 0.4034], ["C", 0.1667, 0.6667, 0.3887], ["C", 0.3333, 0.0, 0.3887], ["C", 0.1667, 0.1667, 0.3887], ["C", 0.3333, 0.5, 0.3887], ["C", 0.5, 0.8333, 0.3887], ["C", 0.5, 0.3333, 0.3887], ["C", 0.6667, 0.6667, 0.3887], ["C", 0.8333, 0.0, 0.3887], ["C", 0.6667, 0.1667, 0.3887], ["C", 0.8333, 0.5, 0.3887], ["C", 0.0, 0.8333, 0.3887], ["C", 0.0, 0.3333, 0.3887], ["H", 0.1667, 0.6667, 0.3638], ["H", 0.3333, 0.0, 0.3638], ["H", 0.1667, 0.1667, 0.3638], ["H", 0.3333, 0.5, 0.3638], ["H", 0.5, 0.8333, 0.3638], ["H", 0.5, 0.3333, 0.3638], ["H", 0.6667, 0.6667, 0.3638], ["H", 0.8333, 0.0, 0.3638], ["H", 0.6667, 0.1667, 0.3638], ["H", 0.8333, 0.5, 0.3638], ["H", 0.0, 0.8333, 0.3638], ["H", 0.0, 0.3333, 0.3638], ["Si", 0.9986, 0.4981, 0.0007], ["Si", 0.1667, 0.8345, 0.0006], ["Si", 0.9981, 0.001, 0.9998], ["Si", 0.1654, 0.334, 0.0009], ["Si", 0.3338, 0.667, 0.9992], ["Si", 0.3324, 0.1654, 0.9996], ["Si", 0.4986, 0.5017, 0.9999], ["Si", 0.6669, 0.8315, 0.9995], ["Si", 0.4984, 1.0, 0.9992], ["Si", 0.6626, 0.3304, 0.9984], ["Si", 0.8326, 0.6684, 0.0], ["Si", 0.8347, 0.1672, 0.0001], ["C", 0.1669, 0.6673, 0.0142], ["C", 0.333, 0.9999, 0.0148], ["C", 0.166, 0.166, 0.0141], ["C", 0.3319, 0.5008, 0.0145], ["C", 0.5007, 0.8339, 0.0136], ["C", 0.4982, 0.3334, 0.0137], ["C", 0.6665, 0.6663, 0.0148], ["C", 0.8321, 0.999, 0.0144], ["C", 0.6663, 0.1661, 0.0136], ["C", 0.8302, 0.499, 0.0136], ["C", 0.0001, 0.8351, 0.0143], ["C", 0.9992, 0.3334, 0.0154], ["Si", 0.1671, 0.6668, 0.0584], ["Si", 0.3332, 0.9999, 0.0586], ["Si", 0.1665, 0.1662, 0.0584], ["Si", 0.3329, 0.5003, 0.0584], ["Si", 0.5003, 0.8335, 0.058], ["Si", 0.4997, 0.3333, 0.0581], ["Si", 0.6667, 0.6665, 0.0585], ["Si", 0.8329, 0.9995, 0.0584], ["Si", 0.6665, 0.1664, 0.058], ["Si", 0.832, 0.4994, 0.0581], ["Si", 0.0, 0.8339, 0.0585], ["Si", 0.9997, 0.3333, 0.0588], ["C", 0.1667, 0.5, 0.0731], ["C", 0.3333, 0.8333, 0.0731], ["C", 0.1667, 1.0, 0.0731], ["C", 0.3333, 0.3333, 0.0731], ["C", 0.5, 0.6667, 0.0731], ["C", 0.5, 0.1667, 0.0731], ["C", 0.6667, 0.5, 0.0731], ["C", 0.8333, 0.8333, 0.0731], ["C", 0.6667, 1.0, 0.0731], ["C", 0.8333, 0.3333, 0.0731], ["C", 0.0, 0.6667, 0.0731], ["C", 0.0, 0.1667, 0.0731], ["Si", 0.1667, 0.5, 0.1172], ["Si", 0.3333, 0.8333, 0.1172], ["Si", 0.1667, 1.0, 0.1172], ["Si", 0.3333, 0.3333, 0.1172], ["Si", 0.5, 0.6667, 0.1172], ["Si", 0.5, 0.1667, 0.1172], ["Si", 0.6667, 0.5, 0.1172], ["Si", 0.8333, 0.8333, 0.1172], ["Si", 0.6667, 1.0, 0.1172], ["Si", 0.8333, 0.3333, 0.1172], ["Si", 0.0, 0.6667, 0.1172], ["Si", 0.0, 0.1667, 0.1172], ["C", 0.1667, 0.6667, 0.1319], ["C", 0.3333, 0.0, 0.1319], ["C", 0.1667, 0.1667, 0.1319], ["C", 0.3333, 0.5, 0.1319], ["C", 0.5, 0.8333, 0.1319], ["C", 0.5, 0.3333, 0.1319], ["C", 0.6667, 0.6667, 0.1319], ["C", 0.8333, 0.0, 0.1319], ["C", 0.6667, 0.1667, 0.1319], ["C", 0.8333, 0.5, 0.1319], ["C", 0.0, 0.8333, 0.1319], ["C", 0.0, 0.3333, 0.1319], ["Si", 0.1667, 0.6667, 0.1758], ["Si", 0.3333, 0.0, 0.1758], ["Si", 0.1667, 0.1667, 0.1758], ["Si", 0.3333, 0.5, 0.1758], ["Si", 0.5, 0.8333, 0.1758], ["Si", 0.5, 0.3333, 0.1758], ["Si", 0.6667, 0.6667, 0.1758], ["Si", 0.8333, 0.0, 0.1758], ["Si", 0.6667, 0.1667, 0.1758], ["Si", 0.8333, 0.5, 0.1758], ["Si", 0.0, 0.8333, 0.1758], ["Si", 0.0, 0.3333, 0.1758], ["C", 1.0, 0.5, 0.1903], ["C", 0.1667, 0.8333, 0.1903], ["C", 0.0, 0.0, 0.1903], ["C", 0.1667, 0.3333, 0.1903], ["C", 0.3333, 0.6667, 0.1903], ["C", 0.3333, 0.1667, 0.1903], ["C", 0.5, 0.5, 0.1903], ["C", 0.6667, 0.8333, 0.1903], ["C", 0.5, 1.0, 0.1903], ["C", 0.6667, 0.3333, 0.1903], ["C", 0.8333, 0.6667, 0.1903], ["C", 0.8333, 0.1667, 0.1903], ["Si", 1.0, 0.5, 0.2344], ["Si", 0.1667, 0.8333, 0.2344], ["Si", 0.0, 0.0, 0.2344], ["Si", 0.1667, 0.3333, 0.2344], ["Si", 0.3333, 0.6667, 0.2344], ["Si", 0.3333, 0.1667, 0.2344], ["Si", 0.5, 0.5, 0.2344], ["Si", 0.6667, 0.8333, 0.2344], ["Si", 0.5, 1.0, 0.2344], ["Si", 0.6667, 0.3333, 0.2344], ["Si", 0.8333, 0.6667, 0.2344], ["Si", 0.8333, 0.1667, 0.2344], ["C", 0.1667, 0.6667, 0.2491], ["C", 0.3333, 0.0, 0.2491], ["C", 0.1667, 0.1667, 0.2491], ["C", 0.3333, 0.5, 0.2491], ["C", 0.5, 0.8333, 0.2491], ["C", 0.5, 0.3333, 0.2491], ["C", 0.6667, 0.6667, 0.2491], ["C", 0.8333, 0.0, 0.2491], ["C", 0.6667, 0.1667, 0.2491], ["C", 0.8333, 0.5, 0.2491], ["C", 0.0, 0.8333, 0.2491], ["C", 0.0, 0.3333, 0.2491], ["H", 0.1667, 0.6667, 0.274], ["H", 0.3333, 0.0, 0.274], ["H", 0.1667, 0.1667, 0.274], ["H", 0.3333, 0.5, 0.274], ["H", 0.5, 0.8333, 0.274], ["H", 0.5, 0.3333, 0.274], ["H", 0.6667, 0.6667, 0.274], ["H", 0.8333, 0.0, 0.274], ["H", 0.6667, 0.1667, 0.274], ["H", 0.8333, 0.5, 0.274], ["H", 0.0, 0.8333, 0.274], ["H", 0.0, 0.3333, 0.274], ["O", 0.5747, 0.5426, 0.8477], ["Ti", 0.9344, 0.1818, 0.8707], ["Hf", 0.8187, 0.9049, 0.7636], ["Ti", 0.4057, 0.6988, 0.7665], ["O", 0.7426, 0.7484, 0.7983], ["Ti", 0.3218, 0.3172, 0.89], ["O", 0.1544, 0.3263, 0.963], ["O", 0.8684, 0.6359, 0.8459], ["O", 0.051, 0.1232, 0.7341], ["O", 0.8452, 0.5475, 0.7898], ["O", 0.4106, 0.8325, 0.7404], ["O", 0.2945, 0.4968, 0.7406], ["O", 0.24, 0.6403, 0.7927], ["O", 0.343, 0.174, 0.6761], ["Ti", 0.9319, 0.7543, 0.8077], ["O", 0.8254, 0.0124, 0.9042], ["O", 0.6541, 0.807, 0.6769], ["O", 0.3459, 0.2563, 0.7298], ["O", 0.975, 0.3155, 0.7241], ["Ti", 0.6907, 0.3935, 0.7668], ["O", 0.1589, 0.9406, 0.7256], ["O", 0.8476, 0.6861, 0.9615], ["O", 0.3338, 0.1192, 0.8426], ["O", 0.0065, 0.0813, 0.8534], ["Hf", 0.9853, 0.64, 0.9356], ["O", 0.7162, 0.2595, 0.7869], ["Ti", 0.5152, 0.3342, 0.7041], ["Ti", 0.3514, 0.7773, 0.8307], ["O", 0.0079, 0.3013, 0.9053], ["O", 0.7637, 0.1238, 0.8495], ["O", 0.9973, 0.5015, 0.963], ["O", 0.3302, 0.1507, 0.9613], ["Hf", 0.2115, 0.446, 0.8204], ["O", 0.6458, 0.3028, 0.8497], ["O", 0.8351, 0.6683, 0.6771], ["O", 0.8288, 0.185, 0.6739], ["Ti", 0.0092, 0.2014, 0.938], ["Ti", 0.9177, 0.1251, 0.7035], ["O", 0.6747, 0.8219, 0.9613], ["N", 0.8571, 0.7815, 0.7314], ["O", 0.5178, 0.4882, 0.6768], ["Ti", 0.3786, 0.3864, 0.7671], ["O", 0.6031, 0.4916, 0.7311], ["Hf", 0.8221, 0.8445, 0.9282], ["Hf", 0.6843, 0.4788, 0.8734], ["O", 0.0199, 0.401, 0.786], ["N", 0.3264, 0.01, 0.91], ["Ti", 0.8388, 0.2344, 0.8121], ["O", 0.3593, 0.4854, 0.9064], ["Ti", 0.04, 0.7323, 0.8693], ["Ti", 0.034, 0.251, 0.7647], ["O", 0.4654, 0.9475, 0.8545], ["O", 0.1441, 0.8145, 0.6746], ["Ti", 0.4955, 0.6311, 0.9298], ["Ti", 0.6224, 0.9478, 0.8819], ["Hf", 0.5602, 0.891, 0.7083], ["O", 0.0056, 0.8436, 0.9107], ["Ti", 0.1849, 0.0135, 0.9309], ["N", 0.5028, 0.8055, 0.9088], ["Hf", 0.1491, 0.0939, 0.8242], ["O", 0.1644, 0.8343, 0.9614], ["O", 0.3437, 0.6777, 0.9606], ["O", 0.1561, 0.7072, 0.9068], ["O", 0.993, 0.4945, 0.6769], ["O", 0.0102, 0.3398, 0.8411], ["O", 0.4836, 0.9988, 0.9609], ["O", 0.3311, 0.661, 0.6772], ["O", 0.369, 0.6285, 0.8447], ["O", 0.5138, 0.9943, 0.6758], ["O", 0.4292, 0.5467, 0.7929], ["Hf", 0.0103, 0.7302, 0.7105], ["O", 0.6031, 0.119, 0.9026], ["O", 0.6719, 0.345, 0.6747], ["O", 0.8718, 0.5509, 0.8982], ["N", 0.2001, 0.2755, 0.7897], ["O", 0.1309, 0.6411, 0.7311], ["O", 0.0661, 0.8781, 0.8409], ["O", 0.6257, 0.264, 0.7277], ["O", 0.5095, 0.8159, 0.7997], ["O", 0.9943, 0.0047, 0.9603], ["O", 0.6539, 0.8335, 0.8543], ["O", 0.5133, 0.35, 0.7829], ["O", 0.6664, 0.6592, 0.91], ["Ti", 0.5143, 0.1797, 0.9311], ["Ti", 0.0275, 0.5815, 0.7705], ["N", 0.4944, 0.3016, 0.8975], ["O", 0.8547, 0.1703, 0.9624], ["O", 0.0807, 0.7606, 0.7833], ["O", 0.1661, 0.7056, 0.8459], ["Ti", 0.1869, 0.0965, 0.7091], ["Hf", 0.1788, 0.5065, 0.7051], ["Hf", 0.3468, 0.8313, 0.9296], ["O", 0.159, 0.3396, 0.6767], ["O", 0.0004, 0.9485, 0.7904], ["O", 0.6441, 0.311, 0.9604], ["N", 0.7623, 0.0185, 0.7268], ["Ti", 0.5797, 0.6888, 0.8265], ["O", 0.0131, 0.0277, 0.6775], ["O", 0.167, 0.1662, 0.9121], ["O", 0.2564, 0.3223, 0.8504], ["Ti", 0.6883, 0.6752, 0.7102], ["Ti", 0.4874, 0.1439, 0.8652], ["Ti", 0.8147, 0.3541, 0.7078], ["N", 0.8689, 0.5036, 0.7338], ["N", 0.8799, 0.1178, 0.7868], ["O", 0.5912, 0.7398, 0.7381], ["O", 0.4963, 0.5167, 0.9624]]}, "definitions": "The barrier for holes is the channel's valence edge less the insulator's, and that for electrons is the insulator's conduction edge less the channel's. By our own rule, the glass's valence edge passes over one filled level for every 20 anions, which in oxides usually puts it 0.2 to 0.7 eV under the highest, and with nitrogen can put it further. Its conduction edge passes over up to as many empty levels that are spread over fewer than ten atoms.", "run_times": ["r²SCAN and HSE06 on the channel's crystal (8 atoms): 8 s on 16 vCPUs (Intel Xeon).", "melt, quench and vibrations of the glass with PET-MAD, 6 runs (105 atoms): 2,094 to 2,647 s each on 4 vCPUs (AMD EPYC).", "r²SCAN relaxation of the glass in the DFT code, 6 runs (105 atoms): 173 to 1,359 s each on 16 vCPUs (AMD EPYC, Intel Xeon).", "levels of the glass in the DFT code, once with HSE06 and twice with dielectric-dependent PBE0, 6 runs (105 atoms): 289 to 811 s each on 16 vCPUs (AMD EPYC, Intel Xeon).", "melt and quench of the insulator on the channel with PET-MAD, 10 runs (275 atoms): 586 to 1,307 s each on 16 vCPUs (AMD EPYC, Intel Xeon).", "r²SCAN relaxation of the stack in the DFT code, 10 runs (371 atoms): 174 to 463 s each on 16 vCPUs (AMD EPYC, Intel Xeon)."]}